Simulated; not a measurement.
{"formula": "SrBeTh2N4", "space_group": "Cmcm", "property": "Bader charges", "method": {"name": "r²SCAN, with Bader's analysis of the density", "program": "our DFT code", "known_error": "In our tests on over 100 crystals, our DFT code's and VASP's mean charges of an element differed by 0.01 e in the median, and by about 0.3 e at most, in perchlorates, where our DFT code's match a calculation with all the electrons."}, "notes": ["Sites are numbered by element in the order of the structure's list, and are given only where an element's atoms differ by 0.05 e or more.", "A Bader charge is not an oxidation state: in a salt it's usually smaller, and in an alloy it also counts how the atoms share the space.", "Our own script averages the atoms' charges, and gives any maximum of the density on a bond between two like atoms of a non-metal or metalloid to those atoms.", "The values leave out spin–orbit coupling.", "The remaining notes are on the crystal's structure and ground state.", "The gap in r²SCAN is typically 20 to 30% too narrow, by our tests.", "With spin–orbit coupling a gap in r²SCAN is usually too narrow, so it needn't be nearer the real one than the gap without."], "structure": {"cell": {"a": 3.695, "b": 12.081, "c": 11.551}, "sites": [["Sr", "4c", 0, 0.0894, 0.25], ["Be", "4c", 0, 0.8015, 0.25], ["Th", "8f", 0, 0.3683, 0.0596], ["N", "4a", 0, 0, 0], ["N", "4c", 0, 0.424, 0.25], ["N", "8f", 0, 0.2542, 0.6214]], "relaxed_in": "r²SCAN", "starting_structure": "a calculated one from the Alexandria database"}, "values": {"mean_charges_e": {"Sr": 1.51, "Be": 1.67, "Th": 2.39, "N": -1.99}, "charges_of_unlike_sites_e": {"N1": -1.87, "N2": -1.91, "N3": -2.08}, "mean_basin_volumes_Å3": {"Sr": 18.5, "Be": 2.0, "Th": 18.8, "N": 17.7}}, "ground_state": {"method": "r²SCAN", "program": "our DFT code", "energy_above_hull_meV_per_atom": 56, "magnetic_order": "none"}, "run_times": {"this_property": ["Our DFT code, r²SCAN single point with Bader charges (16 atoms, 180 k-points): 44 s on 4 vCPUs (Intel Xeon)."]}}